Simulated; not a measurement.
{"formula": "Sr4V2O4(Se2O5)(SeO3)4", "space_group": "Fdd2", "property": "relaxed structure and ground state", "method": {"name": "BEEF-vdW", "program": "VASP 6.6.1", "in_general": "The crystal is relaxed with density functional theory in VASP, a plane-wave PAW code, using BEEF-vdW, a nonlocal van der Waals functional that was trained on molecules, solids and surfaces, with spin. DFT starts from a learned potential's guess (PET-MAD or PET-OMat) where that lies near the starting structure, and from the starting structure too where the guess goes far. A few collinear magnetic orders are tried wherever a moment survives, and the relaxation keeps the starting symmetry unless such an order lowers it. All this is at 0 K, for perfectly ordered crystals, without zero-point energy, spin–orbit coupling or a Hubbard U. VASP gives the energies, forces and stresses, and our own optimiser moves the atoms and the cell, with the stress corrected for the finite cutoff."}, "values": {"volume_Å3_per_atom": 16.34, "density_g_per_cm3": 3.89, "formation_energy_eV_per_atom": -1.805, "band_gap_eV": 2.67, "least_direct_gap_eV": 2.67, "magnetic_order": "none"}, "structure": {"cell": {"a": 12.38, "b": 26.099, "c": 13.348}, "sites": [["Sr", "16b", 0.103, 0.2121, 0], ["Sr", "16b", 0.1213, 0.375, 0.9725], ["V", "16b", 0.1053, 0.1313, 0.2551], ["Se", "16b", 0.0971, 0.0632, 0.9533], ["Se", "16b", 0.1073, 0.4477, 0.721], ["Se", "16b", 0.1258, 0.0198, 0.5113], ["O", "8a", 0, 0, 0.4449], ["O", "16b", 0.0158, 0.4228, 0.5279], ["O", "16b", 0.0377, 0.4041, 0.797], ["O", "16b", 0.0385, 0.2134, 0.5468], ["O", "16b", 0.045, 0.0534, 0.8349], ["O", "16b", 0.0575, 0.1656, 0.1617], ["O", "16b", 0.0785, 0.0461, 0.6188], ["O", "16b", 0.0714, 0.1534, 0.3956], ["O", "16b", 0.0789, 0.2122, 0.8019], ["O", "16b", 0.0851, 0.3295, 0.4618], ["O", "16b", 0.0881, 0.371, 0.1841]], "relaxed_in": "BEEF-vdW", "starting_structure": "a measured one from the Crystallography Open Database", "before_relaxation": {"space_group": "Fdd2", "cell": {"a": 12.158, "b": 25.161, "c": 12.859}, "sites": [["Sr", "16b", 0.1094, 0.2143, 0], ["Sr", "16b", 0.1212, 0.3794, 0.9769], ["V", "16b", 0.1055, 0.1305, 0.2555], ["Se", "16b", 0.098, 0.061, 0.9578], ["Se", "16b", 0.1099, 0.4502, 0.7235], ["Se", "16b", 0.1206, 0.0255, 0.5062], ["O", "8a", 0, 0, 0.4412], ["O", "16b", 0.0166, 0.4251, 0.53], ["O", "16b", 0.0352, 0.4066, 0.7971], ["O", "16b", 0.0388, 0.2139, 0.5562], ["O", "16b", 0.0476, 0.0522, 0.8357], ["O", "16b", 0.0553, 0.1654, 0.1604], ["O", "16b", 0.0653, 0.0527, 0.6126], ["O", "16b", 0.0691, 0.1548, 0.3994], ["O", "16b", 0.0763, 0.2198, 0.8026], ["O", "16b", 0.0809, 0.3288, 0.4579], ["O", "16b", 0.0894, 0.3703, 0.1901]]}}, "measured": ["Measured at an unlisted temperature: a = 12.158 Å, b = 25.161 Å and c = 12.859 Å (Yeon et al., Inorganic Chemistry, 2011; COD 4327890). The relaxed volume is 9.6% larger. In the measured cell, the relaxed fractional coordinates put every atom within 0.25 Å of its measured place."], "notes_on_the_results": {"notes": ["Relaxed Sr₄V₂O₄(Se₂O₅)(SeO₃)₄: space group Fdd2, 66 atoms in the primitive cell, 16.34 Å³ per atom, 3.89 g/cm³", "Neighbours: Sr1 has 8 O at 2.54 to 2.93 Å [1 more O at 3.30 Å]. Sr2 has 8 O at 2.56 to 3.20 Å [1 more O at 3.47 Å]. V has 5 O (2 at 1.65 and 3 at 1.95 to 2.07 Å, the nearest two 110° apart). Se1, Se2 and Se3 have 3 O at 1.69 to 1.86 Å [SeO₃ trigonal pyramid]. O1 has 2 Se at 1.86 Å (123° apart). O2 has 1 Se at 1.76 Å and 1 V at 1.95 Å (Se–O–V 133°). O3 and O8 have 1 Se at 1.75 to 1.77 Å, 1 V at 2.01 to 2.07 Å (Se–O–V 124 to 128°) and 1 Sr at 2.67 to 2.70 Å. O4 and O7 have 1 Se at 1.69 to 1.70 Å and 2 Sr (1 at 2.56 to 2.69 and 1 at 2.93 to 3.20 Å). O5 and O11 have 1 Se at 1.72 to 1.73 Å and 3 Sr at 2.61 to 2.93 Å. O6 and O10 have 1 V at 1.65 Å and 1 Sr at 2.54 to 2.62 Å. O9 has 1 Se at 1.69 Å and 2 Sr at 2.59 and 2.66 Å. The shortest Sr–Se distance is 3.50 Å and Sr–V 3.92 Å.", "DFT ends in this structure both from the starting structure and from a learned potential's guess.", "Formation energy: −1.805 eV per atom, from fcc Sr (space group Fm-3m), bcc V (space group Im-3m), trigonal Se (space group P3_121) and O₂ molecules.", "Magnetism: no moments survive from a start with parallel spins.", "Band gap (BEEF-vdW): 2.67 eV, direct, at Γ. The conduction bands are as low at the zone-boundary point k = (0.5, 0.5, 0.5), to within 0.01 eV. Here k is in the reciprocal axes of the conventional cell."]}, "run_times": {"this_calculation": ["The learned potential PET-OMat, first guess at the structure, which DFT may not use (66 atoms): 19 s on 4 vCPUs (AMD EPYC).", "VASP, BEEF-vdW single point, 3 runs (66 atoms): from 11 min to 48 min (both of those: 9 k-points, spin-polarised, light settings) on 32 vCPUs, summing to 81 min.", "The learned potential PET-OMat, finite-difference Hessian to precondition DFT's relaxation, 2 runs (66 atoms): 38 s each on 4 vCPUs (AMD EPYC).", "VASP, BEEF-vdW relaxation, 2 runs (66 atoms, 9 k-points): 41 min (4 steps) and 98 min (10 steps) on 32 vCPUs (AMD EPYC).", "VASP, BEEF-vdW single point with band energies (66 atoms, 9 k-points, bands at 61 k-points): 96 min on 32 vCPUs (AMD EPYC).", "Together these used 169 vCPU-hours."]}}